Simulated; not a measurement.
{"material": "amorphous SiO₂/largely crystalline HfO₂ with an oxide layer of 75% V and 25% Sc", "family": "dipole layers between amorphous silica and largely crystalline hafnia", "design": {"dopant": "V", "codopant": "Sc", "share": 25}, "added_cations_1e14_per_cm2": {"Sc": 1.81, "V": 5.44}, "method": "Learned potentials made this structure. NEP89 quenched the two films, and PET-MAD relaxed them, and then, with every mass set to 25 u, melted the middle of the stack at 5000 K, held it at 3200 K for 4.5 ps, cooled it to 1400 K in 9 ps and then to 100 K, and relaxed it. r²SCAN at 500 eV (PAW, Γ point, dipole correction) then relaxed it for up to 12 steps, towards 0.12 eV/Å. Atoms tagged 0 stayed where the potentials put them, and those tagged 2 moved as one body. The undoped stacks' and crystalline oxides' values were calculated beforehand in the DFT code, with the same PAW files. A threshold shift is the vacuum step of a blank, which is the same stack with a layer of HfO₂, less this stack's.", "check_against_measurements": "This method missed its check: for six elements, differences between mean shifts were 0.32 V off, where 0.25 was allowed and predicting no change gives 0.44. That supports a large change's direction, and not its size. The other quantities are unchecked. Measured with Sc alone, in other stacks: −0.05 V for a whole film of its oxide, with fixed charge taken out (Adachi et al., ECS Transactions 11(4), 157, 2007). No measured shift was compared for V.", "limits": "There is no silicon channel, gate metal or fixed charge, and the layer was put at the interface by hand. The potentials have no explicit long-range electrostatics. PET-MAD's energies favour large dipoles more than r²SCAN's do, so it probably exaggerates differences between layers. The slab's free faces can set its gap. The melt's height is fixed by an assumed volume for each oxide, which the added thickness mostly repeats.", "note": "This is one small glass. Its step scatters from glass to glass by 0.6 to 1.2 V, depending on the layer, so only the mean of many is a prediction. A state's shares are as the DFT code divides it among the atoms, and another division would give other shares.", "zero_of_the_shifts": "The blank only adds HfO₂ to HfO₂, which should shift nothing, yet its vacuum step lies 0.26 ± 0.05 V from that of the stack with no layer, for an unknown cause. So the zero of these shifts is unsure by about that much, and those from the blank were mostly more negative than the measured ones. This layer's mean shift is negative from the blank and positive from the stack with no layer, so the calculation doesn't show which way it moves a threshold.", "threshold_shift_of_all_cells_V": {"mean": -0.127, "standard_error": 0.072, "cells": 121, "mean_from_the_stack_with_no_layer": 0.141}, "r2SCAN": {"vacuum_step_hafnia_less_silica_eV": -1.619, "slab_gap_eV": 1.773, "highest_filled_state_shares": {"O": 0.93, "Si": 0.0, "Hf": 0.06, "V": 0.0, "Sc": 0.0}, "lowest_empty_state_shares": {"O": 0.25, "Si": 0.0, "Hf": 0.03, "V": 0.71, "Sc": 0.0}, "threshold_shift_V": 0.592, "largest_force_left_eV_per_angstrom": 0.069, "dopants": {"Sc": {"effective_coordination_number": 4.28, "oxygen_bond_angstrom": 2.052, "share_of_its_oxygens_on_Si": 0.62, "share_of_its_oxygens_on_Hf": 0.0}, "V": {"effective_coordination_number": 4.08, "oxygen_bond_angstrom": 1.741, "share_of_its_oxygens_on_Si": 0.17, "share_of_its_oxygens_on_Hf": 0.58}}, "Si_O_Si_bridges": 43, "oxygens_on_one_Si": 10, "O_O_bonds": 0}, "structure_from_the_learned_potentials": {"cell_angstrom": [10.5, 10.5, 29.0], "elements": "O Si O Si O O O O O O Si O Si O O O O Si O Si O O O Si O O Si O O O O Si Si Si O O Si O Si O O O O O O O Si Si Si O Si O Si Si O Si O O O O Si O Si Si O O O O O O Si O O Hf O O O O O O O Hf O O Hf O O Hf Hf Hf Hf O O O O O Hf O O O O O Hf O Hf Hf Hf O Hf O Hf Hf O O O Hf O Hf Hf O O O O Hf O O O O O O Hf O O Hf O O Hf O O Hf Hf O O O O O V O O O O O V V O O O Sc O V O O O O V O Sc O O V", "tags": "10001100010110110101101110011001111100011100111000100111100001000000010011211212221112221112221121211221212112211211211221221222211222112112221111111111111111111111111111", "positions_angstrom": [[8.776, 2.262, 11.006], [8.499, 0.38, 6.257], [6.005, 5.307, 7.849], [9.253, 5.872, 6.792], [3.462, 3.874, 12.125], [6.981, 3.599, 9.685], [2.183, 1.842, 8.038], [8.112, 10.235, 7.7], [0.698, 2.908, 6.117], [6.298, 8.927, 9.007], [9.8, 2.844, 6.964], [9.892, 5.571, 10.17], [0.987, 1.93, 9.149], [5.594, 0.103, 7.231], [2.102, 5.371, 10.323], [6.232, 2.232, 11.851], [1.512, 9.627, 7.706], [6.57, 8.314, 10.465], [10.091, 1.973, 8.301], [9.037, 6.873, 9.712], [4.346, 3.928, 9.578], [7.318, 10.379, 5.245], [6.776, 1.003, 9.566], [3.557, 4.75, 10.734], [7.489, 9.321, 11.326], [7.854, 5.862, 5.96], [1.434, 7.113, 5.943], [9.652, 0.045, 11.925], [2.923, 8.233, 9.665], [1.994, 0.681, 5.677], [9.397, 4.352, 7.331], [9.036, 9.085, 11.696], [1.792, 0.741, 11.73], [0.661, 4.725, 10.74], [3.903, 0.122, 16.704], [5.139, 8.402, 11.217], [5.011, 2.874, 6.042], [5.503, 6.865, 5.742], [4.252, 7.87, 5.75], [7.465, 6.944, 10.232], [5.108, 4.618, 15.385], [1.243, 0.693, 10.188], [9.069, 6.907, 8.055], [4.816, 9.271, 5.034], [9.707, 8.175, 10.51], [4.393, 6.129, 10.822], [8.946, 1.658, 15.091], [2.5, 8.381, 8.098], [2.096, 2.129, 6.433], [8.59, 2.023, 6.235], [3.756, 7.612, 10.934], [5.71, 4.23, 5.461], [5.738, 3.947, 8.725], [9.675, 1.64, 12.197], [9.093, 2.193, 13.581], [7.189, 2.233, 10.563], [0.609, 4.627, 12.349], [1.685, 7.072, 7.562], [0.053, 6.23, 5.824], [9.991, 10.393, 5.951], [1.025, 9.971, 6.176], [0.988, 4.332, 15.732], [6.66, 10.376, 8.412], [6.28, 5.552, 6.248], [3.852, 8.416, 7.216], [5.303, 1.534, 5.16], [3.381, 3.003, 6.008], [5.571, 2.79, 7.587], [1.128, 8.597, 5.348], [0.854, 3.275, 10.026], [5.718, 0.02, 5.607], [2.946, 6.941, 5.257], [7.721, 2.653, 20.588], [6.366, 1.302, 19.751], [6.251, 9.294, 22.146], [9.884, 9.581, 17.528], [5.196, 8.621, 17.799], [6.249, 4.047, 22.148], [3.352, 1.032, 11.787], [8.002, 3.721, 23.959], [8.001, 8.973, 23.959], [4.499, 5.162, 22.441], [7.281, 8.793, 16.445], [2.228, 0.691, 19.038], [0.674, 0.735, 17.538], [9.75, 9.296, 22.143], [1.008, 1.279, 23.906], [8.0, 10.41, 22.433], [6.645, 3.883, 16.621], [8.094, 9.648, 18.417], [6.242, 4.282, 19.852], [9.753, 1.321, 21.952], [4.502, 1.279, 23.906], [2.747, 4.048, 22.148], [0.955, 2.814, 20.599], [7.816, 10.321, 20.263], [4.501, 10.409, 22.434], [2.874, 7.981, 19.253], [0.998, 3.719, 23.966], [2.936, 5.66, 14.311], [4.96, 7.224, 15.807], [6.25, 6.572, 21.956], [2.75, 7.825, 23.538], [8.226, 5.098, 20.179], [2.749, 2.572, 23.533], [2.757, 2.427, 19.965], [9.75, 2.575, 23.534], [4.838, 2.653, 16.814], [5.305, 9.299, 15.781], [0.996, 8.972, 23.96], [1.0, 5.16, 22.441], [9.711, 6.178, 19.367], [0.361, 7.038, 17.749], [2.752, 1.325, 21.946], [3.171, 2.424, 14.539], [2.838, 6.123, 19.794], [4.496, 3.719, 23.962], [6.649, 6.972, 17.384], [3.648, 9.642, 18.644], [9.753, 4.044, 22.147], [7.993, 1.282, 23.903], [0.913, 5.839, 20.339], [1.006, 6.532, 23.91], [0.999, 10.412, 22.433], [8.129, 7.556, 18.744], [2.755, 6.575, 21.954], [2.748, 9.3, 22.151], [9.75, 6.571, 21.956], [8.002, 6.531, 23.912], [2.842, 5.535, 17.012], [9.598, 2.88, 19.977], [6.248, 1.322, 21.947], [4.501, 8.969, 23.959], [6.251, 7.823, 23.538], [1.389, 8.024, 14.874], [9.727, 1.345, 18.767], [9.75, 7.827, 23.535], [4.556, 5.37, 20.421], [5.792, 5.375, 18.187], [6.248, 2.574, 23.531], [8.002, 5.161, 22.439], [4.5, 6.529, 23.916], [0.809, 1.902, 12.401], [4.66, 0.006, 20.149], [7.61, 5.627, 16.367], [2.553, 4.244, 19.014], [0.402, 8.265, 16.58], [9.065, 8.405, 13.189], [4.833, 2.742, 20.022], [1.743, 2.574, 17.398], [10.286, 4.401, 18.406], [3.751, 9.196, 14.323], [8.182, 8.928, 14.648], [4.174, 1.607, 15.737], [2.791, 7.628, 12.259], [5.364, 0.93, 14.737], [9.487, 7.995, 15.646], [1.875, 4.008, 13.662], [8.408, 0.094, 14.833], [2.349, 8.652, 13.613], [6.593, 8.797, 14.133], [6.9, 3.056, 18.398], [10.334, 1.429, 15.86], [1.565, 9.923, 12.708], [3.926, 5.784, 15.64], [7.855, 2.584, 15.78], [4.539, 2.16, 12.765], [1.684, 9.455, 17.026], [6.7, 0.418, 17.971], [1.391, 4.225, 17.343]]}, "structure_after_r2SCAN": {"cell_angstrom": [10.5, 10.5, 29.0], "elements": "O Si O Si O O O O O O Si O Si O O O O Si O Si O O O Si O O Si O O O O Si Si Si O O Si O Si O O O O O O O Si Si Si O Si O Si Si O Si O O O O Si O Si Si O O O O O O Si O O Hf O O O O O O O Hf O O Hf O O Hf Hf Hf Hf O O O O O Hf O O O O O Hf O Hf Hf Hf O Hf O Hf Hf O O O Hf O Hf Hf O O O O Hf O O O O O O Hf O O Hf O O Hf O O Hf Hf O O O O O V O O O O O V V O O O Sc O V O O O O V O Sc O O V", "tags": "10001100010110110101101110011001111100011100111000100111100001000000010011211212221112221112221121211221212112211211211221221222211222112112221111111111111111111111111111", "positions_angstrom": [[8.796, 2.258, 10.924], [8.499, 0.38, 6.257], [6.005, 5.307, 7.849], [9.253, 5.872, 6.792], [3.409, 3.811, 12.031], [6.974, 3.612, 9.689], [2.183, 1.842, 8.038], [8.112, 10.235, 7.7], [0.698, 2.908, 6.117], [6.283, 8.924, 8.992], [9.8, 2.844, 6.964], [9.874, 5.567, 10.129], [0.986, 1.922, 9.132], [5.594, 0.103, 7.231], [2.082, 5.376, 10.273], [6.264, 2.226, 11.838], [1.512, 9.627, 7.706], [6.567, 8.312, 10.444], [10.091, 1.973, 8.301], [9.032, 6.875, 9.693], [4.326, 3.918, 9.534], [7.318, 10.379, 5.245], [6.766, 1.008, 9.554], [3.525, 4.728, 10.682], [7.487, 9.355, 11.262], [7.854, 5.862, 5.96], [1.434, 7.113, 5.943], [9.663, 0.044, 11.871], [2.938, 8.231, 9.654], [1.994, 0.681, 5.677], [9.397, 4.352, 7.331], [9.033, 9.1, 11.613], [1.797, 0.723, 11.689], [0.642, 4.724, 10.682], [3.763, 0.074, 16.541], [5.146, 8.362, 11.212], [5.011, 2.874, 6.042], [5.503, 6.865, 5.742], [4.252, 7.87, 5.75], [7.471, 6.948, 10.235], [5.124, 4.453, 15.025], [1.224, 0.679, 10.162], [9.069, 6.907, 8.055], [4.816, 9.271, 5.034], [9.714, 8.193, 10.44], [4.385, 6.09, 10.806], [8.902, 1.586, 14.958], [2.5, 8.381, 8.098], [2.096, 2.129, 6.433], [8.59, 2.023, 6.235], [3.772, 7.579, 10.893], [5.71, 4.23, 5.461], [5.738, 3.947, 8.725], [9.685, 1.639, 12.117], [9.068, 2.189, 13.481], [7.198, 2.235, 10.536], [0.54, 4.605, 12.278], [1.685, 7.072, 7.562], [0.053, 6.23, 5.824], [9.991, 10.393, 5.951], [1.025, 9.971, 6.176], [0.917, 4.107, 15.527], [6.66, 10.376, 8.412], [6.28, 5.552, 6.248], [3.852, 8.416, 7.216], [5.303, 1.534, 5.16], [3.381, 3.003, 6.008], [5.571, 2.79, 7.587], [1.128, 8.597, 5.348], [0.869, 3.267, 10.002], [5.718, 0.02, 5.607], [2.946, 6.941, 5.257], [7.454, 2.573, 20.367], [6.097, 1.214, 19.464], [5.973, 9.249, 21.853], [9.792, 9.377, 17.299], [4.995, 8.505, 17.576], [5.971, 4.002, 21.854], [3.36, 0.974, 11.736], [7.724, 3.676, 23.665], [7.723, 8.927, 23.666], [4.221, 5.116, 22.148], [7.193, 8.701, 16.278], [1.943, 0.477, 18.907], [0.524, 0.523, 17.36], [9.472, 9.25, 21.85], [0.73, 1.234, 23.613], [7.722, 10.365, 22.14], [6.562, 3.82, 16.4], [7.996, 9.657, 18.195], [5.979, 4.191, 19.582], [9.475, 1.275, 21.659], [4.224, 1.234, 23.612], [2.469, 4.003, 21.855], [0.67, 2.702, 20.263], [7.547, 10.27, 20.014], [4.223, 10.364, 22.141], [2.619, 7.912, 19.015], [0.72, 3.674, 23.673], [2.918, 5.584, 14.073], [4.949, 7.092, 15.59], [5.972, 6.526, 21.663], [2.472, 7.78, 23.244], [7.965, 5.014, 19.864], [2.471, 2.527, 23.24], [2.462, 2.337, 19.627], [9.472, 2.529, 23.241], [4.701, 2.626, 16.644], [5.229, 9.246, 15.647], [0.718, 8.927, 23.667], [0.722, 5.114, 22.147], [9.47, 6.028, 19.021], [0.304, 6.795, 17.469], [2.474, 1.28, 21.653], [3.077, 2.332, 14.386], [2.563, 6.086, 19.574], [4.218, 3.674, 23.668], [6.532, 6.891, 17.212], [3.427, 9.536, 18.392], [9.475, 3.999, 21.854], [7.715, 1.237, 23.61], [0.624, 5.752, 20.063], [0.728, 6.486, 23.617], [0.721, 10.366, 22.14], [8.016, 7.536, 18.542], [2.477, 6.53, 21.66], [2.47, 9.254, 21.858], [9.472, 6.526, 21.663], [7.724, 6.486, 23.618], [2.832, 5.269, 16.687], [9.296, 2.698, 19.674], [5.97, 1.276, 21.654], [4.223, 8.924, 23.666], [5.973, 7.778, 23.245], [1.286, 7.861, 14.702], [9.427, 1.072, 18.512], [9.472, 7.782, 23.242], [4.3, 5.313, 20.121], [5.615, 5.264, 17.896], [5.97, 2.529, 23.238], [7.724, 5.116, 22.145], [4.222, 6.483, 23.622], [0.822, 1.898, 12.363], [4.428, -0.07, 19.874], [7.595, 5.542, 16.3], [2.28, 4.236, 18.767], [0.299, 8.074, 16.348], [9.038, 8.363, 13.073], [4.553, 2.66, 19.694], [1.654, 2.397, 17.369], [10.075, 4.208, 18.114], [3.659, 9.106, 14.249], [8.097, 8.855, 14.5], [4.068, 1.546, 15.59], [2.751, 7.586, 12.176], [5.29, 0.884, 14.608], [9.363, 7.818, 15.456], [1.792, 3.891, 13.538], [8.359, 0.025, 14.7], [2.272, 8.581, 13.508], [6.519, 8.741, 13.972], [6.736, 2.938, 18.172], [10.3, 1.348, 15.704], [1.53, 9.905, 12.659], [3.928, 5.63, 15.379], [7.812, 2.486, 15.675], [4.538, 2.151, 12.685], [1.577, 9.306, 16.8], [6.482, 0.281, 17.691], [1.25, 4.062, 17.162]]}, "run_times": ["melt and quench of 2 cells with the learned potential PET-MAD, 64 runs (170 atoms): 3,135 to 6,532 s each on 4 vCPUs (AMD EPYC).", "r²SCAN relaxation, 127 runs (170 atoms): 95 to 1,466 s each on 16 vCPUs (AMD EPYC, Intel Xeon).", "HSE06 single point, 4 runs (170 atoms): 606 to 835 s each on 16 vCPUs (AMD EPYC)."]}